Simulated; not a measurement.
{"formula": "LiGeBO4", "space_group": "I-4", "property": "electronic permittivity and Born charges", "method": {"name": "HSE06 perturbation theory, with the ions held, on the structure from r²SCAN", "program": "dft", "known_error": "In our tests of HSE06 on 19 crystals without moments, the electronic permittivity was typically 2% from the measured one, and at worst 35% too low."}, "notes": ["The indices and the reflectance, at normal incidence, hold well below the gap and above the vibrations, and the polarisability is by Clausius and Mossotti's relation. A single permittivity is a mean over directions, and the single index and the reflectance follow from the mean electronic permittivity. The principal indices are listed lowest first, and the birefringence is their spread.", "Tensors have x along a and y in the plane of a and b, and a Born tensor is that of the atom at its site's listed position, with a row for each direction of the field.", "The structure's stability wasn't tested in HSE06.", "The remaining notes are on the crystal's structure and ground state.", "The gap in r²SCAN is typically 20 to 30% too narrow, by our tests."], "values": {"electronic_permittivity": 2.79, "refractive_index": 1.67, "principal_refractive_indices": [1.669, 1.669, 1.675], "birefringence": 0.006, "reflectance_below_the_gap": 0.063, "electronic_polarisability_Å3_per_formula_unit": 6.24, "electronic_permittivity_tensor": [[2.79, 0, 0], [0, 2.79, 0], [0, 0, 2.81]], "born_charges_e": [{"site": "Li", "mean": 1.09, "tensor": [[1.13, -0.01, 0], [0.01, 1.13, 0], [0, 0, 1.0]]}, {"site": "Ge", "mean": 3.34, "tensor": [[3.33, -0.25, 0], [0.25, 3.33, 0], [0, 0, 3.37]]}, {"site": "B", "mean": 2.49, "tensor": [[2.44, 0.64, 0], [-0.64, 2.44, 0], [0, 0, 2.61]]}, {"site": "O", "mean": -1.73, "tensor": [[-1.43, -0.03, -0.18], [0.16, -2.02, 0.67], [-0.22, 0.67, -1.75]]}]}, "measured": ["Measured: refractive index 1.6857 (at 589 nm, middle principal value).", "Measured: refractive index 1.6914 (at 589 nm, greatest principal value)."], "structure": {"cell": {"a": 4.496, "c": 6.909}, "sites": [["Li", "2a", 0, 0, 0], ["Ge", "2b", 0, 0, 0.5], ["B", "2c", 0, 0.5, 0.25], ["O", "8g", 0.1706, 0.287, 0.3679]], "relaxed_in": "r²SCAN", "starting_structure": "a measured one from the Crystallography Open Database"}, "ground_state": {"method": "r²SCAN", "program": "dft", "energy_above_hull_meV_per_atom": 0, "magnetic_order": "none"}, "run_times": {"this_property": ["HSE06 single point (7 atoms, 4×4×4 k-mesh): 6 s on 16 vCPUs (AMD EPYC).", "HSE06 DFPT permittivity and Born charges with their ground state (7 atoms, 4×4×4 k-mesh, further k-points of its own for the field's response): 20 s on 16 vCPUs (AMD EPYC).", "Together these used 6.9 vCPU-minutes."]}}